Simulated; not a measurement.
{"formula": "InP", "space_group": "F-43m", "property": "the elastic constants, and the bulk, shear and Young's moduli", "method": {"name": "small strains, starting from the crystal as relaxed in revPBE+D3", "program": "our DFT code", "run_in": "revPBE+D3", "as_run": ["Our DFT code strained the relaxed crystal, in revPBE+D3."], "in_general": "The cell is strained slightly along each independent direction, its atoms are relaxed, and the elastic constants are read from the stresses, in the ground state's own method and magnetic order. The moduli are Hill's means for a dense polycrystal at 0 K. They say how a perfect crystal gives at first, and nothing of when it yields or breaks. Our DFT code, VASP or ABINIT gives the forces and stresses, and our own scripts fit the constants to them. Outside our DFT code they also relax the atoms, and they correct VASP's stress for its cutoff."}, "notes": ["Our DFT code strained the relaxed crystal, in revPBE+D3."], "structure": {"cell": {"a": 5.871}, "sites": [["In", "4a", 0, 0, 0], ["P", "4c", 0.25, 0.25, 0.25]], "relaxed_in": "revPBE+D3", "starting_structure": "a measured one from the Crystallography Open Database"}, "values": {"bulk_modulus_in_GPa": 66, "shear_modulus_in_GPa": 30, "Young's_modulus_in_GPa": 79}, "notes_on_the_results": {"notes": ["Elastic constants in GPa (atoms relaxed under strains of about 1%): C₁₁ = 91.7, C₁₂ = 53.5, C₄₄ = 41.7.", "A polycrystal, by Hill's mean: bulk modulus 66.2 GPa, shear modulus 30.5 GPa, Young's modulus 79.3 GPa, Poisson's ratio 0.30."]}, "run_times": {"this_calculation": ["Our DFT code, revPBE+D3 relaxation in a fixed cell for the elastic constants, 2 runs (2 atoms, 1,024 k-points, 3 steps): 7 s each on 4 vCPUs (Intel Xeon)."]}}